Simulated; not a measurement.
{"formula": "CrSb2", "space_group": "Pnnm", "property": "the elastic constants, and the bulk, shear and Young's moduli, in a hybrid", "method": {"name": "small strains in a hybrid, starting from the crystal as relaxed in r²SCANh", "program": "dft", "run_in": "r²SCANh", "in_general": "The crystal is strained slightly along each independent direction, in the hybrid that relaxed it and its own magnetic order. Each cell's atoms are relaxed on a coarse k-mesh, and r²SCAN's change of stress on a fine one corrects for that, except in a magnetic or correlated insulator, or where a strain nearly closes r²SCAN's gap. The moduli are Hill's means at 0 K. The DFT code relaxes the crystal and each strained cell's atoms, and gives the stresses. Our own scripts combine them and fit the constants.", "caveats": ["Those differ slightly, which adds to the error of any difference between the runs, and can by itself fail a check."]}, "caution": "Some of these results are doubtful; see the notes after them.", "values": {"bulk_modulus_in_GPa": 66, "shear_modulus_in_GPa": 45, "Young's_modulus_in_GPa": 110}, "structure": {"cell": {"a": 6.138, "b": 6.983, "c": 3.297}, "sites": [["Cr", "2a", 0, 0, 0], ["Sb", "4g", 0.1729, 0.3654, 0]], "relaxed_in": "r²SCANh", "starting_structure": "a measured one from the Crystallography Open Database"}, "notes_on_the_results": {"notes": ["The DFT code strained the relaxed crystal in r²SCANh. Its largest moment is 3.35 μB. Its stresses are corrected for a coarse k-mesh by runs of r²SCAN. r²SCAN has next to no gap there, so that correction is rough. With unscreened exchange a metal's shear constants may be further off. HSE06 is poor for d metals. In a magnetic alloy or element, r²SCANh has several states of the d orbitals, and one of lower symmetry may lie below this one. In our tests in HSE06 one did in four of eight such metals, by 0.04 to 0.21 eV per atom.", "Elastic constants in GPa (atoms relaxed under strains of about 2%, x along a and y in the plane of a and b, averaged over magnetic domains): C₁₁ = 123, C₁₂ = 31.8, C₁₃ = 45.8, C₂₂ = 143, C₂₃ = 26.7, C₃₃ = 121, C₄₄ = 29.3, C₅₅ = 46.3, C₆₆ = 62.1.", "A polycrystal, by Hill's mean: bulk modulus 66.2 GPa, shear modulus 44.8 GPa, Young's modulus 110 GPa, Poisson's ratio 0.22.", "With 24 k-points on the coarse mesh in place of 20, the bulk and shear moduli are 66.1 and 44.5 GPa, and single strains' stiffnesses move by up to 6%.", "Held at the hybrid's lattice and not its own, and with its atoms relaxed, r²SCAN gives a bulk modulus of 64.9 GPa and a shear modulus of 45.0 GPa."], "on_the_method": {"caveats": ["The DFT code strained the relaxed crystal in r²SCANh. Its largest moment is 3.35 μB. Its stresses are corrected for a coarse k-mesh by runs of r²SCAN.", "With 24 k-points on the coarse mesh in place of 20, the bulk and shear moduli are 66.1 and 44.5 GPa, and single strains' stiffnesses move by up to 6%.", "r²SCAN has next to no gap there, so that correction is rough. With unscreened exchange a metal's shear constants may be further off. HSE06 is poor for d metals. In a magnetic alloy or element, r²SCANh has several states of the d orbitals, and one of lower symmetry may lie below this one. In our tests in HSE06 one did in four of eight such metals, by 0.04 to 0.21 eV per atom."]}}, "run_times": {"this_calculation": ["r²SCAN relaxation in a fixed cell for the elastic constants, 9 runs (12 atoms, 504 k-points, spin-polarised): from 4.4 min (5 steps) to 10 min (3 steps) on 16 vCPUs, summing to 62 min.", "r²SCANh relaxation in a fixed cell for the elastic constants, 9 runs (12 atoms, 20 k-points, spin-polarised): from 5.1 min to 25 min (both of those: 4 steps) on 16 vCPUs, summing to 93 min.", "r²SCAN single point for the elastic constants, 17 runs (12 atoms, spin-polarised): from 9 s (20 k-points) to 24 s (24 k-points) on 4 vCPUs, summing to 4.0 min.", "r²SCAN single point for the elastic constants, 9 runs (12 atoms, 504 k-points, spin-polarised): 39 s to 2.3 min each on 16 vCPUs, summing to 11 min.", "r²SCANh single point for the elastic constants, 8 runs (12 atoms, 24 k-points, spin-polarised): 97 s to 4.7 min each on 16 vCPUs, summing to 24 min.", "Together these used 51 vCPU-hours."]}}